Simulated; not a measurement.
{"formula": "Ba2(H2PO3)2(C2O4)", "space_group": "C2/c", "property": "band gap under pressure", "method": {"name": "r²SCAN+rVV10, from cells of slightly less and more volume with the shape and atoms relaxed, at 0 K", "program": "dft", "known_error": "In our tests of r²SCAN on nine mostly stiff crystals without moments, the gap's dE/d ln V was on average 1.0 eV from the measured one and its dE/dP 7 meV per GPa, though a soft crystal's error per GPa can be many times that."}, "notes": ["The remaining notes are on the crystal's structure and ground state.", "The gap in r²SCAN+rVV10 is typically 20 to 30% too narrow, by our tests."], "caution": "Some of these results are doubtful; see the notes after them.", "values": {"gap_slope_with_pressure_meV_per_GPa": -14.5, "gap_slope_with_log_volume_eV": 0.75, "least_direct_gap_slope_with_log_volume_eV": 0.5, "hydrostatic_bulk_modulus_GPa": 51.5}, "structure": {"cell": {"a": 12.338, "b": 7.861, "c": 11.084, "beta": 114.8}, "sites": [["Ba", "8f", 0.21, 0.2086, 0.1832], ["H", "8f", 0.0103, 0.4808, 0.8785], ["H", "8f", 0.0658, 0.1764, 0.5099], ["C", "8f", 0.0109, 0.1406, 0.8241], ["P", "8f", 0.111, 0.4158, 0.4387], ["O", "8f", 0.0509, 0.2319, 0.4224], ["O", "8f", 0.0787, 0.107, 0.6519], ["O", "8f", 0.1123, 0.1818, 0.9072], ["O", "8f", 0.1747, 0.4619, 0.5835], ["O", "8f", 0.1811, 0.4237, 0.3556]], "relaxed_in": "r²SCAN+rVV10", "starting_structure": "a measured one from the Crystallography Open Database"}, "ground_state": {"method": "r²SCAN+rVV10", "program": "dft", "energy_above_hull_meV_per_atom": 148, "band_gap_eV": 4.1, "magnetic_order": "none"}, "notes_on_the_results": {"notes": ["With 2% less and more volume (steps of 0.02 in ln V), and the shape and atoms relaxed, the pressure changes by +1.09 and −0.98 GPa, which is a bulk modulus of 51.5 GPa. Each 1% of volume changes a by 0.32%, b by 0.44% and c by 0.17%, and the angles too.", "The r²SCAN+rVV10 gap changes by −15 meV when squeezed and by +15 meV when stretched, so dE/d ln V is 0.75 eV and dE/dP is −14.5 meV per GPa.", "The least direct gap changes by −10 meV when squeezed and by +10 meV when stretched, so its dE/d ln V is 0.50 eV and its dE/dP is −9.6 meV per GPa.", "A slope of under 1 eV in the volume is within the method's error, so even its sign is unsure."]}, "run_times": {"this_property": ["r²SCAN+rVV10 relaxation in a fixed cell, 7 runs (40 atoms, 75 k-points): from 21 s (2 steps) to 57 s (9 steps) on 16 vCPUs (AMD EPYC), summing to 4.5 min.", "r²SCAN+rVV10 single point with band energies, 3 runs (40 atoms, bands at 35 k-points): from 14 s to 17 s (both of those: 24 k-points) on 16 vCPUs (AMD EPYC), summing to 47 s.", "Together these used 85 vCPU-minutes."]}}